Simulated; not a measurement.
{"formula": "C12H16MoO7P", "space_group": "P-1", "property": "refractive index and optical absorption", "method": {"name": "r²SCAN+rVV10 by independent particles, moved to HSE06's gap, without excitons, local fields, phonons or spin–orbit coupling", "program": "dft", "known_error": "In our tests on three crystals of molecules or rare-gas atoms the refractive index was 6 to 9% too high, partly because their relaxed cells are denser than the measured ones."}, "notes": ["The onsets rest on HSE06's gap, which is too narrow in such crystals, and leave out excitons, which lower a real edge and so take back much of that error, or reverse it. In our two tests, that gap lay 0.3 and 0.4 eV above the measured edge of absorption.", "Coordinates of k are in the reciprocal axes of the conventional cell.", "The remaining notes are on the crystal's structure and ground state.", "In a crystal of molecules, the gap in r²SCAN+rVV10 was typically 35 to 45% narrower than by G₀W₀ in our tests."], "structure": {"cell": {"a": 7.873, "b": 10.011, "c": 10.513, "alpha": 105.04, "beta": 111.79, "gamma": 102.48}, "sites": [["Mo", "2i", 0.1728, 0.1209, 0.0028], ["H", "2i", -0.014, 0.4062, 0.8352], ["H", "2i", 0.0328, 0.8467, 0.5201], ["H", "2i", 0.0416, 0.4318, 0.419], ["H", "2i", 0.0859, 0.7124, 0.4057], ["H", "2i", 0.2019, 0.4386, 0.596], ["H", "2i", 0.1985, 0.475, 0.0088], ["H", "2i", 0.1882, 0.5581, 0.8763], ["H", "2i", 0.2627, 0.8914, 0.5195], ["H", "2i", 0.2645, 0.5846, 0.535], ["H", "2i", 0.2669, 0.1614, 0.5456], ["H", "2i", 0.3249, 0.118, 0.3221], ["H", "2i", 0.4118, 0.7991, 0.9607], ["H", "2i", 0.4389, 0.3242, 0.7023], ["H", "2i", 0.471, 0.4283, 0.1234], ["H", "2i", 0.5017, 0.0113, 0.1654], ["H", "2i", 0.5054, 0.1671, 0.6581], ["C", "2i", 0.0645, 0.8304, 0.0569], ["C", "2i", 0.0986, 0.933, 0.8476], ["C", "2i", 0.1075, 0.8291, 0.4518], ["C", "2i", 0.1445, 0.4549, 0.8912], ["C", "2i", 0.193, 0.4664, 0.5009], ["C", "2i", 0.2984, 0.4091, 0.3202], ["C", "2i", 0.3685, 0.3052, 0.2457], ["C", "2i", 0.3795, 0.1691, 0.2596], ["C", "2i", 0.3851, 0.2043, 0.6576], ["C", "2i", 0.4497, 0.3306, 0.1498], ["C", "2i", 0.4699, 0.112, 0.1751], ["C", "2i", 0.4856, 0.7884, 0.8922], ["P", "2i", 0.1686, 0.1896, 0.8054], ["O", "2i", 0.0429, 0.885, 0.3356], ["O", "2i", 0.0762, 0.8243, 0.7584], ["O", "2i", 0.1959, 0.7885, 0.0881], ["O", "2i", 0.2311, 0.3613, 0.8266], ["O", "2i", 0.2576, 0.5079, 0.2835], ["O", "2i", 0.2897, 0.3847, 0.4377], ["O", "2i", 0.3209, 0.147, 0.7511]], "relaxed_in": "r²SCAN+rVV10", "starting_structure": "a measured one from the Crystallography Open Database"}, "values": {"refractive_index_at_long_wavelengths": 1.86, "electronic_permittivity": 3.46, "refractive_index_at_589_nm": 1.94, "refractive_index_at_589_nm_by_polarisation": {"at 28° from c": 1.86, "at 34° from a": 1.95, "at 31° from b": 2.01}, "birefringence_at_long_wavelengths": 0.117, "birefringence_at_589_nm": 0.147, "abbe_number": 13, "onset_of_direct_absorption_at_1_per_μm_eV": 3.19, "onset_above_band_gap_eV": 0.01, "onset_of_direct_absorption_at_10_per_μm_eV": 3.31, "direct_absorption_at_589_nm_per_μm": 0, "efficiency_of_an_ideal_solar_cell_0.5_μm_thick_by_direct_absorption_percent": 2.3}, "ground_state": {"method": "r²SCAN+rVV10", "program": "dft", "energy_above_hull_meV_per_atom": 272, "magnetic_order": "none"}, "notes_on_the_results": {"notes": ["Every transition is moved up by 0.74 eV, which makes the least direct gap 3.19 eV, as in HSE06. That is also its band gap, to within 0.02 eV.", "The transition across r²SCAN+rVV10's least direct gap, at the zone-boundary point k = (0.5, −0.5, 0), is weak: its Kane energy 2|p|²/m is 0.06 eV, as a mean over polarisations. The first transition at that point whose mean Kane energy is 1 eV or more lies 1.49 eV higher.", "Some polarisation reaches 1 per μm at 3.19 eV, and at 4.23 eV all of them do, a spread of 1.04 eV. The first polarisation lies at 12° from b and the last at 41° from a, 53° apart. In between, the strongest absorption falls back to 0.00 per μm, at 3.47 eV.", "Up to 10 eV, the mean ε₂, smoothed by 0.1 eV, has 7 peaks, of which the lowest in energy and the most prominent are 1.3 at 3.3 eV, 2.4 at 3.8 eV, 2.9 at 4.8 eV and 3.6 at 5.8 eV.", "Sunlight (AM1.5G) offers 1.1 mA/cm² above the band gap of 3.18 eV, of which a film 500 nm thick on a mirror, with no reflection at its front, absorbs 0.9. With only the radiative loss of a perfect absorber with that gap, a film's efficiency would be 2.3%.", "The remaining notes are on the crystal's structure and ground state.", "Its volume ends 6% smaller than in the measured structure from which it began. The calculation leaves out thermal and zero-point expansion."]}, "run_times": {"this_property": ["HSE06 single point with band energies (74 atoms, 18 k-points, bands at 6 k-points): 67 s on 32 vCPUs (Intel Xeon).", "r²SCAN+rVV10 single point with independent-particle optics (74 atoms, 36 k-points, 308 bands, k·p interpolation between the k-points): 2.5 min on 16 vCPUs (Intel Xeon).", "r²SCAN+rVV10 single point with independent-particle optics (74 atoms, 36 k-points, 1 k-point for the optics, 105 empty bands): 82 s on 16 vCPUs (Intel Xeon).", "Together these used 98 vCPU-minutes."]}}